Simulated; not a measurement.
{"formula": "BaCaZnP2", "space_group": "Cmc2_1", "property": "infrared spectrum", "method": {"name": "r²SCAN+rVV10, from the harmonic vibrations at Γ and the Born charges, with the response to a field in r²SCAN", "program": "our DFT code", "known_error": "In our tests of r²SCAN on 200 measured infrared and Raman lines of 41 crystals, half of the frequencies were within 1.6% and nine in ten within 7%, soft ones worst, but no intensity was compared with a measurement."}, "notes": ["By symmetry, the optical modes are 5A2, seen in Raman spectra alone; and 9A1 + 4B1 + 9B2, seen in both Raman and infrared spectra.", "Only a few kinds of bond are examined in naming a mode's motion, so it may also stretch others.", "The lines are at their harmonic, transverse frequencies. Stability away from Γ wasn't calculated. Intensities are areas, averaged over directions and for a mole of the formula as it's written. A relative one has the largest as 100, and is null where symmetry forbids the line. Brackets give the direction of the field that is absorbed. Only the main shares of the kinetic energy are given."], "caution": "The crystal's structure or ground state is in some doubt; see the notes after the results.", "structure": {"cell": {"a": 4.205, "b": 16.826, "c": 6.932}, "sites": [["Ba", "4a", 0, 0.2021, 0], ["Ca", "4a", 0, 0.0251, 0.2988], ["Zn", "4a", 0, 0.4114, 0.1404], ["P", "4a", 0, 0.1563, 0.5543], ["P", "4a", 0, 0.446, 0.5078]], "relaxed_in": "r²SCAN+rVV10", "starting_structure": "a calculated one from the Open Quantum Materials Database"}, "values": {"infrared_active_lines": 22, "strongest_line_cm-1": 250, "its_intensity_km_per_mol": 808, "total_intensity_km_per_mol": 2556, "highest_polar_longitudinal_frequency_cm-1": 323, "lines": [{"frequency_cm-1": 69, "symmetry": "A2", "relative_intensity": null, "raman_active": true, "kinetic_energy": "Ba 95%"}, {"frequency_cm-1": 71, "symmetry": "A1 (∥ c)", "relative_intensity": 0, "raman_active": true, "kinetic_energy": "Ba 59%, Zn 31%"}, {"frequency_cm-1": 84, "symmetry": "B1 (∥ a)", "relative_intensity": 2, "raman_active": true, "kinetic_energy": "Ba 53%, Zn 22%, Ca 17%"}, {"frequency_cm-1": 86, "symmetry": "B2 (∥ b)", "relative_intensity": 0, "raman_active": true, "kinetic_energy": "Ba 56%, Zn 35%"}, {"frequency_cm-1": 88, "symmetry": "A1 (∥ c)", "relative_intensity": 0, "raman_active": true, "kinetic_energy": "Ba 66%, Zn 24%"}, {"frequency_cm-1": 104, "symmetry": "B2 (∥ b)", "relative_intensity": 0, "raman_active": true, "kinetic_energy": "Zn 57%, Ba 40%"}, {"frequency_cm-1": 117, "symmetry": "A2", "relative_intensity": null, "raman_active": true, "kinetic_energy": "Zn 77%, P 16%"}, {"frequency_cm-1": 118, "symmetry": "A1 (∥ c)", "relative_intensity": 8, "raman_active": true, "kinetic_energy": "Zn 48%, Ca 24%, P 17%"}, {"frequency_cm-1": 132, "symmetry": "B2 (∥ b)", "relative_intensity": 21, "raman_active": true, "kinetic_energy": "Ba 47%, Zn 37%, P 16%"}, {"frequency_cm-1": 136, "symmetry": "A1 (∥ c)", "relative_intensity": 0, "raman_active": true, "kinetic_energy": "Ca 43%, Zn 33%, P 18%"}, {"frequency_cm-1": 157, "symmetry": "B1 (∥ a)", "relative_intensity": 0, "raman_active": true, "kinetic_energy": "Zn 37%, Ca 32%, P 31%"}, {"frequency_cm-1": 158, "symmetry": "A1 (∥ c)", "relative_intensity": 0, "raman_active": true, "kinetic_energy": "Ca 37%, P 29%, Zn 24%"}, {"frequency_cm-1": 168, "symmetry": "B2 (∥ b)", "relative_intensity": 3, "raman_active": true, "kinetic_energy": "Ca 48%, P 30%"}, {"frequency_cm-1": 184, "symmetry": "A2", "relative_intensity": null, "raman_active": true, "kinetic_energy": "Ca 89%"}, {"frequency_cm-1": 209, "symmetry": "B2 (∥ b)", "relative_intensity": 32, "raman_active": true, "kinetic_energy": "P 65%, Zn 29%", "motion": "stretches Zn–P"}, {"frequency_cm-1": 214, "symmetry": "A1 (∥ c)", "relative_intensity": 65, "raman_active": true, "kinetic_energy": "P 75%, Ca 16%"}, {"frequency_cm-1": 231, "symmetry": "A2", "relative_intensity": null, "raman_active": true, "kinetic_energy": "P 94%"}, {"frequency_cm-1": 241, "symmetry": "A1 (∥ c)", "relative_intensity": 0, "raman_active": true, "kinetic_energy": "P 78%", "motion": "stretches Zn–P"}, {"frequency_cm-1": 245, "symmetry": "A1 (∥ c)", "relative_intensity": 23, "raman_active": true, "kinetic_energy": "P 67%, Ca 33%"}, {"frequency_cm-1": 247, "symmetry": "B2 (∥ b)", "relative_intensity": 2, "raman_active": true, "kinetic_energy": "Ca 54%, P 43%"}, {"frequency_cm-1": 250, "symmetry": "B1 (∥ a)", "relative_intensity": 100, "raman_active": true, "kinetic_energy": "P 75%", "motion": "stretches Zn–P"}, {"frequency_cm-1": 256, "symmetry": "A2", "relative_intensity": null, "raman_active": true, "kinetic_energy": "P 77%, Zn 20%", "motion": "stretches Zn–P"}, {"frequency_cm-1": 260, "symmetry": "B2 (∥ b)", "relative_intensity": 44, "raman_active": true, "kinetic_energy": "P 63%, Ca 34%"}, {"frequency_cm-1": 267, "symmetry": "B1 (∥ a)", "relative_intensity": 9, "raman_active": true, "kinetic_energy": "P 65%, Ca 29%"}, {"frequency_cm-1": 271, "symmetry": "B2 (∥ b)", "relative_intensity": 3, "raman_active": true, "kinetic_energy": "P 94%", "motion": "stretches Zn–P"}, {"frequency_cm-1": 286, "symmetry": "B2 (∥ b)", "relative_intensity": 0, "raman_active": true, "kinetic_energy": "P 58%, Ca 39%"}, {"frequency_cm-1": 295, "symmetry": "A1 (∥ c)", "relative_intensity": 3, "raman_active": true, "kinetic_energy": "P 83%"}]}, "ground_state": {"method": "r²SCAN+rVV10", "program": "our DFT code", "energy_above_hull_meV_per_atom": 0, "magnetic_order": "none"}, "repeats": [{"of": "the infrared spectrum", "report": ["Where the record gives no value, any figure that this repeat has for it isn't a value either.", "The force constants were calculated again, by displacements in VASP with r²SCAN+rVV10, on the first calculation's structure, with no atom relaxed again. The highest mode lies at 294 cm⁻¹. The line at 250 cm⁻¹ moves to 250. The strengths weren't repeated, so the choice of the strongest line is the first calculation's. In r²SCAN+rVV10 the least direct gap is only 0.97 eV, and under 1 eV VASP's response needs more k-points than we give it time for.", "A value that rests on strengths which weren't repeated (here the strength of the strongest infrared line; the strength per volume of all the infrared lines; the share of the strongest infrared line in the strength of all) isn't checked by this."]}], "notes_on_the_results": {"notes": ["The Born charges, as means over directions and each element's atoms, are 2.76 for Ba, 2.05 for Ca, 1.60 for Zn and −3.20 for P. A line's dipole needn't follow from the mean Born charges, since their principal values run from 2.04 to 3.88 for Ba and from 1.47 to 2.35 for Ca.", "The remaining notes are on the crystal's structure and ground state.", "At its size, the gap in r²SCAN+rVV10 is typically 20 to 40% too narrow, by our tests, and can be under half the real one."]}, "run_times": {"this_property": ["Our DFT code, r²SCAN+rVV10 finite-difference Γ-point phonons with their ground state (10 atoms, 135 k-points): 89 s on 16 vCPUs (AMD EPYC).", "Our DFT code, r²SCAN DFPT permittivity and Born charges with their ground state (10 atoms, 135 k-points, further k-points of its own for the field's response): 64 s on 16 vCPUs (AMD EPYC).", "Together these used 41 vCPU-minutes."]}}